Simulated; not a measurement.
{"formula": "CsCl2F", "space_group": "P4/mmm", "property": "effective masses", "method": {"name": "r²SCAN+rVV10 without spin–orbit coupling or phonons, as the bare bands' conductivity masses, averaged over each edge's carriers at 300 K", "program": "The DFT code and BoltzTraP2 26.3.1", "known_error": "In our tests against HSE06 with spin–orbit coupling, r²SCAN's mean masses were 8% off for the electrons of 12 semiconductors and 13% off for the holes of nine, which were mostly too light."}, "notes": ["A carrier's mass is the harmonic mean over directions.", "The distance to the next band is the least at one k-point, among the states within 0.1 eV of the edge.", "The remaining notes are on the crystal's structure and ground state.", "The gap of a halide in r²SCAN+rVV10 is typically 25 to 35% too narrow, by our tests."], "structure": {"cell": {"a": 4.143, "c": 6.868}, "sites": [["Cs", "1a", 0, 0, 0], ["Cl", "2h", 0.5, 0.5, 0.3489], ["F", "1c", 0.5, 0.5, 0]], "relaxed_in": "r²SCAN+rVV10", "starting_structure": "a calculated one, made by putting other elements into a structure from the Materials Project or the Crystallography Open Database and relaxing it with the learned potential PET-OMat"}, "values": {"electron_mass_mₑ": 0.57, "electron_masses_by_direction_mₑ": {"in the ab plane": 5.4, "along c": 0.2}, "electron_density_of_states_mass_mₑ": 1.6, "effective_density_of_conduction_states_at_300_K_per_cm3": 4.9e+19, "conduction_bottom_at": "Z", "distance_to_the_next_conduction_band_eV": 3.33, "hole_mass_mₑ": 2.7, "hole_masses_by_direction_mₑ": {"in the ab plane": 3.7, "along c": 1.7}, "hole_density_of_states_mass_mₑ": 6.7, "effective_density_of_valence_states_at_300_K_per_cm3": 4.3e+20, "valence_top_at": "R", "distance_to_the_next_valence_band_eV": 0.0}, "ground_state": {"method": "r²SCAN+rVV10", "program": "dft", "energy_above_hull_meV_per_atom": 12, "magnetic_order": "none"}, "run_times": {"this_property": ["r²SCAN+rVV10 single point with band energies, 6 runs (4 atoms, 72 k-points): from 7 s (bands at 54 k-points) to 13 s (bands at 320 k-points) on 4 vCPUs (Intel Xeon), summing to 61 s.", "BoltzTraP2, band interpolation and Boltzmann transport (4 atoms, 4 bands, 751 irreducible k-points): 33 s on 4 vCPUs (AMD EPYC).", "Together these used 6.3 vCPU-minutes."]}}